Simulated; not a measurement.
{"formula": "C12H16AuS8", "space_group": "P1", "property": "orbital make-up of the electronic states", "method": {"name": "r²SCAN+rVV10, with Löwdin's projections of the states", "program": "our DFT code", "known_error": "In our tests on 61 crystals, our DFT code and VASP agreed within 0.05 eV on a centre and 1 point on a share nine times in ten, but another choice of orbitals often changes a share by 10 to 60% of itself, and typically moves a centre by 0.1 eV, or by 0.3 for an early metal's d and 0.7 for a metal's p."}, "notes": ["Our DFT code projects the states on free atoms' orbitals, made orthogonal by Löwdin's method, and our own script averages over energy, so counts and shares are approximate.", "A shell's centre is the mean energy of the middle 80% of its filled states, over all its element's atoms, and its marks are the means around their 10% and 90% points. Its count includes its share of the bonds, so a formally empty shell has one too.", "Energies are from the Fermi level, and states are counted down to −12 eV, or −17 for C 2p and S 3p. A shell may have gaps between its marks, so its centre is a mean and needn't be a level. Weight in a distant band can pull a mark far out, and the centre too.", "Densities of states are of both spins, and are converged to about 5%, except beside narrow peaks and in dips. Those at the Fermi level are averaged over about 0.1 eV, so beside a steep edge they take in its tail.", "The rest of the states lies in shells that aren't named, such as most elements' outer s, or in no orbital, as between the atoms. Most metals' empty p shells aren't projected on, so their neighbours' counts and shares take in part of that weight.", "These states are calculated without spin–orbit coupling, which would split Au 5d."], "values": {"filled_shells": {"Au 5d": {"electrons_per_atom": 9.1, "centre_eV": -5.7, "lower_mark_eV": -7.8, "upper_mark_eV": -3.9}, "C 2p": {"electrons_per_atom": 3.2, "centre_eV": null, "lower_mark_eV": null, "upper_mark_eV": -3.5}, "H 1s": {"electrons_per_atom": 0.6, "centre_eV": -6.02, "lower_mark_eV": -10.1, "upper_mark_eV": -3.9}, "S 3p": {"electrons_per_atom": 4.1, "centre_eV": -3.97, "lower_mark_eV": -8.3, "upper_mark_eV": -1.3}}, "states_at_the_fermi_level_per_eV_per_atom": 0.13, "mean_states_per_eV_per_atom_in_ranges_from_the_fermi_level": {"−1.5 to 0 eV": 0.086, "−0.3 to 0 eV": 0.1, "0 to 0.3 eV": 0.083, "0 to 1.5 eV": 0.054}, "shares_at_the_fermi_level_percent": {"S 3p": 65, "C 2p": 29, "Au 5d": 2, "H 1s": 1, "the rest": 3}, "states_at_the_fermi_level_per_eV_per_atom_of_its_element": {"Au 5d": 0.093, "C 2p": 0.12, "H 1s": 0.002, "S 3p": 0.38}}, "structure": {"cell": {"a": 6.847, "b": 7.673, "c": 9.256, "alpha": 71.81, "beta": 74.62, "gamma": 74.18}, "sites": [["Au", "1a", -0.0011, -0.001, -0.0007], ["C", "1a", 0.0761, 0.1768, 0.6335], ["C", "1a", 0.1697, 0.443, 0.1676], ["C", "1a", 0.2116, 0.3867, 0.3316], ["C", "1a", 0.2622, 0.1677, 0.6676], ["C", "1a", 0.4251, 0.2645, 0.3456], ["C", "1a", 0.4229, 0.5751, 0.7573], ["C", "1a", 0.5991, 0.3499, 0.2287], ["C", "1a", 0.6164, 0.6153, 0.6364], ["C", "1a", 0.7381, 0.823, 0.3293], ["C", "1a", 0.7345, 0.7218, 0.6852], ["C", "1a", 0.8007, 0.6147, 0.8397], ["C", "1a", 0.9161, 0.8311, 0.3662], ["H", "1a", 0.0076, 0.512, 0.1664], ["H", "1a", 0.1919, 0.5114, 0.3715], ["H", "1a", 0.2053, 0.3214, 0.1204], ["H", "1a", 0.2636, 0.5433, 0.0925], ["H", "1a", 0.3314, 0.7023, 0.7912], ["H", "1a", 0.3264, 0.5201, 0.7127], ["H", "1a", 0.4306, 0.1264, 0.3326], ["H", "1a", 0.4678, 0.4687, 0.8593], ["H", "1a", 0.5898, 0.3518, 0.1124], ["H", "1a", 0.5895, 0.4926, 0.2335], ["H", "1a", 0.6399, 0.86, 0.6924], ["H", "1a", 0.6666, 0.6223, 0.9342], ["H", "1a", 0.7499, 0.2647, 0.2504], ["H", "1a", 0.7168, 0.4844, 0.615], ["H", "1a", 0.9124, 0.6776, 0.8604], ["H", "1a", 0.8701, 0.4678, 0.842], ["S", "1a", 0.0109, 0.2597, 0.4515], ["S", "1a", 0.1216, 0.9111, 0.227], ["S", "1a", 0.3051, 0.0902, 0.8571], ["S", "1a", 0.482, 0.2301, 0.5358], ["S", "1a", 0.5229, 0.7474, 0.4579], ["S", "1a", 0.6977, 0.8971, 0.1393], ["S", "1a", 0.8706, 0.0986, 0.7734], ["S", "1a", 0.9757, 0.7597, 0.5499]], "relaxed_in": "r²SCAN+rVV10", "starting_structure": "a measured one from the Crystallography Open Database"}, "ground_state": {"method": "r²SCAN+rVV10", "program": "our DFT code", "energy_above_hull_meV_per_atom": 115, "magnetic_order": "none"}, "notes_on_the_results": {"notes": ["Part of C 2p lies far down, among the s bands, which pull its lower mark down to −13.0 eV, and can pull its centre too, which comes out at −6.71 eV, so neither is given as a value.", "Within 1.5 eV of the Fermi level the density of states, per eV and atom and averaged over about 0.1 eV, is highest (0.31) at the lower end of that range. Within 1.5 eV of the Fermi level it is lowest (0.000) at the upper end of that range.", "The remaining notes are on the crystal's structure and ground state.", "Its volume ends 6% smaller than in the measured structure from which it began. The calculation leaves out thermal and zero-point expansion.", "The ground state's Fermi level lies about 0.7 eV above a gap of about 0.7 eV, with 3 electrons between them for every 37 atoms, and about 0.4 eV below a gap of about 0.4 eV, with 1 hole between them for every 37 atoms."]}, "run_times": {"this_property": ["Our DFT code, r²SCAN+rVV10 single point with density of states (37 atoms, 120 k-points, 720-point k-mesh for the density of states): 3.5 min on 16 vCPUs (AMD EPYC)."]}}